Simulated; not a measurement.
{"material": "amorphous SiO₂/largely crystalline HfO₂ with an oxide layer of 50% Pb and 50% Ti", "family": "dipole layers between amorphous silica and largely crystalline hafnia", "design": {"dopant": "Ti", "codopant": "Pb", "share": 50}, "added_cations_1e14_per_cm2": {"Pb": 3.63, "Ti": 3.63}, "method": "Learned potentials made this structure. NEP89 quenched the two films, and PET-MAD relaxed them, and then, with every mass set to 25 u, melted the middle of the stack at 5000 K, held it at 3200 K for 4.5 ps, cooled it to 1400 K in 9 ps and then to 100 K, and relaxed it. r²SCAN at 500 eV (PAW, Γ point, dipole correction) then relaxed it for up to 12 steps, towards 0.12 eV/Å. Atoms tagged 0 stayed where the potentials put them, and those tagged 2 moved as one body. The undoped stacks' and crystalline oxides' values were calculated beforehand in the DFT code, with the same PAW files. A threshold shift is the vacuum step of a blank, which is the same stack with a layer of HfO₂, less this stack's.", "check_against_measurements": "This method missed its check: for six elements, differences between mean shifts were 0.32 V off, where 0.25 was allowed and predicting no change gives 0.44. That supports a large change's direction, and not its size. The other quantities are unchecked. No measured shift was compared for Pb. Measured with Ti alone, in other stacks: about +0.25 V for 1 nm of its oxide (Maeng et al., Applied Physics Letters 96, 082905, 2010).", "limits": "There is no silicon channel, gate metal or fixed charge, and the layer was put at the interface by hand. The potentials have no explicit long-range electrostatics. PET-MAD's energies favour large dipoles more than r²SCAN's do, so it probably exaggerates differences between layers. The slab's free faces can set its gap. The melt's height is fixed by an assumed volume for each oxide, which the added thickness mostly repeats.", "note": "This is one small glass. Its step scatters from glass to glass by 0.6 to 1.2 V, depending on the layer, so only the mean of many is a prediction. A state's shares are as the DFT code divides it among the atoms, and another division would give other shares.", "zero_of_the_shifts": "The blank only adds HfO₂ to HfO₂, which should shift nothing, yet its vacuum step lies 0.26 ± 0.05 V from that of the stack with no layer, for an unknown cause. So the zero of these shifts is unsure by about that much, and those from the blank were mostly more negative than the measured ones.", "threshold_shift_of_all_cells_V": {"mean": -0.456, "standard_error": 0.061, "cells": 127, "mean_from_the_stack_with_no_layer": -0.196}, "r2SCAN": {"vacuum_step_hafnia_less_silica_eV": -1.044, "slab_gap_eV": 3.039, "highest_filled_state_shares": {"Si": 0.04, "O": 0.83, "Hf": 0.0, "Ti": 0.0, "Pb": 0.13}, "lowest_empty_state_shares": {"Si": 0.0, "O": 0.22, "Hf": 0.02, "Ti": 0.75, "Pb": 0.01}, "threshold_shift_V": -0.734, "largest_force_left_eV_per_angstrom": 0.068, "dopants": {"Pb": {"effective_coordination_number": 3.07, "oxygen_bond_angstrom": 2.328, "share_of_its_oxygens_on_Si": 0.7, "share_of_its_oxygens_on_Hf": 0.3}, "Ti": {"effective_coordination_number": 4.13, "oxygen_bond_angstrom": 1.857, "share_of_its_oxygens_on_Si": 0.27, "share_of_its_oxygens_on_Hf": 0.6}}, "Si_O_Si_bridges": 43, "oxygens_on_one_Si": 10, "O_O_bonds": 0}, "structure_from_the_learned_potentials": {"cell_angstrom": [10.5, 10.5, 29.0], "elements": "Si O O Si O O O O O O O O O O Si O O O O Si O Si O Si O O O Si O O Si O Si Si O O O O O Si O O Si Si Si Si Si O O O O O O Si Si O O O Si Si Si Si O O O O O O Si Si O O O O O Hf O O Hf Hf O O O Hf Hf O Hf O Hf O O Hf O O O O O O O O O O Hf Hf O Hf O Hf Hf Hf O O Hf O O O O O O O O Hf O O O O O O Hf O O Hf O Hf Hf O Hf O Hf Hf Hf O O O O O O O Ti Pb O Ti Ti Pb O Pb O O O O O Ti O Pb", "tags": "01100000110010110111111101010010011001101110101111100110110000110000011012222112121222122211122222122121112111112111221112112121122211112221212211111111111111111111", "positions_angstrom": [[5.218, 5.362, 7.853], [1.261, 6.156, 11.586], [8.096, 3.956, 9.135], [4.324, 3.213, 5.964], [1.137, 1.319, 5.78], [6.629, 0.207, 5.982], [0.399, 10.289, 7.934], [4.559, 6.758, 7.294], [1.582, 3.942, 10.08], [2.292, 9.856, 11.803], [2.836, 3.386, 5.322], [2.194, 7.564, 6.51], [0.848, 8.157, 9.788], [7.838, 1.337, 8.1], [1.209, 2.655, 9.178], [7.715, 6.598, 9.016], [4.456, 1.588, 6.093], [9.053, 9.343, 9.594], [6.521, 6.83, 11.466], [1.31, 0.609, 11.484], [5.392, 5.593, 9.436], [4.745, 9.46, 9.185], [4.609, 10.034, 10.703], [5.047, 1.877, 13.81], [0.028, 6.51, 5.362], [10.271, 0.084, 11.514], [10.154, 7.907, 7.515], [0.183, 7.006, 10.763], [5.563, 3.87, 5.088], [4.366, 4.037, 7.387], [1.312, 1.672, 14.372], [4.326, 9.26, 6.142], [7.028, 4.199, 5.79], [8.794, 5.414, 8.835], [9.682, 7.911, 11.711], [3.38, 8.829, 8.506], [7.637, 2.713, 5.998], [5.836, 8.283, 9.294], [4.18, 0.927, 12.761], [1.472, 2.885, 6.059], [2.589, 4.21, 12.495], [7.806, 9.713, 12.04], [6.379, 6.866, 9.896], [0.607, 7.782, 6.192], [1.235, 4.494, 11.602], [0.201, 0.11, 6.313], [9.139, 9.416, 11.234], [2.87, 5.582, 14.801], [1.428, 1.61, 12.744], [7.939, 1.879, 10.612], [4.292, 8.708, 13.183], [1.792, 2.91, 7.65], [9.182, 0.542, 6.001], [2.897, 4.11, 14.079], [8.528, 2.369, 9.192], [9.522, 5.233, 7.411], [5.326, 0.91, 15.055], [10.123, 2.376, 9.004], [10.381, 8.952, 8.747], [7.81, 1.194, 6.498], [5.103, 0.162, 6.534], [3.623, 8.076, 7.081], [9.925, 5.864, 9.898], [1.723, 1.355, 10.086], [5.194, 0.178, 8.142], [0.514, 9.245, 5.478], [6.644, 5.122, 7.085], [0.252, 3.848, 5.586], [9.777, 5.136, 5.824], [3.864, 9.939, 12.183], [10.367, 3.908, 12.16], [8.309, 4.967, 5.102], [9.0, 7.57, 18.233], [5.474, 8.494, 22.087], [5.475, 5.775, 21.903], [1.977, 7.029, 23.484], [1.976, 5.776, 21.903], [8.878, 2.234, 18.192], [7.213, 3.528, 18.403], [5.472, 1.774, 23.476], [5.402, 9.929, 18.325], [3.722, 0.481, 23.841], [0.326, 9.827, 20.207], [7.223, 9.612, 22.373], [0.224, 4.367, 22.39], [1.971, 3.249, 22.094], [0.208, 8.659, 18.56], [7.22, 2.921, 23.91], [8.97, 1.774, 23.479], [8.973, 3.252, 22.098], [9.06, 4.693, 18.398], [2.003, 5.868, 19.724], [3.663, 9.83, 20.22], [7.222, 8.176, 23.907], [1.967, 0.526, 21.89], [8.977, 5.78, 21.909], [8.97, 0.527, 21.89], [1.975, 8.496, 22.086], [7.248, 4.879, 16.581], [0.221, 2.921, 23.912], [5.472, 0.523, 21.889], [6.038, 1.867, 17.853], [3.723, 4.364, 22.383], [2.053, 0.747, 19.796], [7.144, 4.649, 20.154], [5.38, 5.934, 19.813], [3.725, 8.178, 23.905], [8.957, 6.126, 19.803], [9.687, 0.891, 16.653], [0.156, 3.396, 18.595], [9.044, 10.154, 18.319], [1.594, 4.762, 18.053], [5.474, 7.028, 23.486], [5.338, 4.678, 18.174], [3.687, 4.754, 20.319], [3.655, 1.862, 19.643], [7.22, 0.479, 23.846], [3.727, 5.732, 23.858], [3.703, 7.17, 19.713], [1.845, 7.499, 17.841], [5.193, 6.62, 15.151], [3.724, 9.612, 22.369], [7.157, 2.047, 20.059], [0.314, 4.598, 20.312], [7.224, 5.733, 23.863], [5.662, 7.27, 17.94], [8.974, 8.499, 22.095], [7.275, 9.939, 20.178], [8.858, 0.935, 19.881], [5.474, 3.248, 22.091], [0.232, 5.733, 23.866], [1.97, 1.774, 23.477], [0.735, 1.95, 17.294], [5.411, 0.937, 19.725], [3.778, 8.672, 18.412], [7.164, 7.168, 19.955], [0.225, 9.614, 22.371], [0.219, 0.479, 23.846], [8.976, 7.031, 23.491], [7.275, 8.703, 18.488], [7.223, 4.366, 22.388], [0.297, 1.891, 19.975], [3.721, 2.922, 23.907], [0.228, 8.177, 23.905], [7.889, 1.402, 15.907], [2.225, 0.488, 15.036], [4.26, 3.24, 14.257], [0.298, 7.109, 19.932], [3.731, 7.618, 14.702], [0.992, 6.011, 16.168], [6.292, 2.361, 12.892], [5.808, 5.788, 16.731], [6.42, 0.574, 16.472], [7.092, 7.947, 13.215], [7.139, 9.397, 16.564], [5.739, 2.28, 10.771], [10.282, 1.361, 14.742], [0.189, 9.504, 16.517], [1.895, 8.064, 14.844], [3.791, 8.726, 16.242], [2.183, 10.003, 18.098], [1.967, 9.499, 16.024], [1.735, 3.191, 14.79], [8.876, 2.298, 12.841]]}, "structure_after_r2SCAN": {"cell_angstrom": [10.5, 10.5, 29.0], "elements": "Si O O Si O O O O O O O O O O Si O O O O Si O Si O Si O O O Si O O Si O Si Si O O O O O Si O O Si Si Si Si Si O O O O O O Si Si O O O Si Si Si Si O O O O O O Si Si O O O O O Hf O O Hf Hf O O O Hf Hf O Hf O Hf O O Hf O O O O O O O O O O Hf Hf O Hf O Hf Hf Hf O O Hf O O O O O O O O Hf O O O O O O Hf O O Hf O Hf Hf O Hf O Hf Hf Hf O O O O O O O Ti Pb O Ti Ti Pb O Pb O O O O O Ti O Pb", "tags": "01100000110010110111111101010010011001101110101111100110110000110000011012222112121222122211122222122121112111112111221112112121122211112221212211111111111111111111", "positions_angstrom": [[5.218, 5.362, 7.853], [1.35, 6.202, 11.521], [8.123, 3.953, 9.144], [4.324, 3.213, 5.964], [1.137, 1.319, 5.78], [6.629, 0.207, 5.982], [0.399, 10.289, 7.934], [4.559, 6.758, 7.294], [1.586, 3.928, 10.077], [2.358, 9.887, 11.758], [2.836, 3.386, 5.322], [2.194, 7.564, 6.51], [0.876, 8.173, 9.764], [7.838, 1.337, 8.1], [1.225, 2.65, 9.163], [7.728, 6.598, 9.0], [4.456, 1.588, 6.093], [9.063, 9.337, 9.605], [6.575, 6.861, 11.454], [1.376, 0.627, 11.399], [5.408, 5.593, 9.434], [4.76, 9.452, 9.163], [4.669, 10.088, 10.648], [5.106, 1.953, 13.696], [0.028, 6.51, 5.362], [10.346, 0.102, 11.466], [10.154, 7.907, 7.515], [0.223, 7.026, 10.744], [5.563, 3.87, 5.088], [4.366, 4.037, 7.387], [1.414, 1.755, 14.191], [4.326, 9.26, 6.142], [7.028, 4.199, 5.79], [8.808, 5.416, 8.842], [9.746, 7.936, 11.714], [3.38, 8.829, 8.506], [7.637, 2.713, 5.998], [5.84, 8.272, 9.272], [4.231, 1.024, 12.642], [1.472, 2.885, 6.059], [2.721, 4.285, 12.412], [7.881, 9.732, 12.073], [6.398, 6.868, 9.889], [0.607, 7.782, 6.192], [1.323, 4.544, 11.584], [0.201, 0.11, 6.313], [9.195, 9.451, 11.24], [2.983, 5.651, 14.711], [1.541, 1.72, 12.569], [8.004, 1.864, 10.614], [4.407, 8.789, 13.079], [1.792, 2.91, 7.65], [9.182, 0.542, 6.001], [3.002, 4.178, 13.998], [8.553, 2.361, 9.188], [9.522, 5.233, 7.411], [5.4, 0.938, 14.898], [10.142, 2.368, 8.99], [10.381, 8.952, 8.747], [7.81, 1.194, 6.498], [5.103, 0.162, 6.534], [3.623, 8.076, 7.081], [9.938, 5.882, 9.904], [1.784, 1.329, 9.982], [5.194, 0.178, 8.142], [0.514, 9.245, 5.478], [6.644, 5.122, 7.085], [0.252, 3.848, 5.586], [9.777, 5.136, 5.824], [3.929, 10.013, 12.116], [10.471, 4.03, 12.241], [8.309, 4.967, 5.102], [9.166, 7.64, 17.976], [5.646, 8.584, 21.817], [5.647, 5.866, 21.633], [2.149, 7.12, 23.215], [2.148, 5.866, 21.633], [9.02, 2.311, 17.93], [7.365, 3.605, 18.147], [5.644, 1.864, 23.206], [5.58, 9.999, 18.046], [3.894, 0.572, 23.571], [0.511, 9.911, 19.952], [7.395, 9.702, 22.103], [0.396, 4.457, 22.121], [2.143, 3.34, 21.824], [0.367, 8.734, 18.324], [7.392, 3.012, 23.64], [9.142, 1.865, 23.209], [9.145, 3.343, 21.828], [9.215, 4.772, 18.117], [2.167, 5.944, 19.451], [3.841, 9.916, 19.947], [7.395, 8.266, 23.637], [2.139, 0.616, 21.62], [9.15, 5.871, 21.639], [9.142, 0.618, 21.62], [2.148, 8.587, 21.817], [7.397, 4.912, 16.284], [0.393, 3.011, 23.642], [5.644, 0.614, 21.619], [6.199, 1.939, 17.623], [3.895, 4.454, 22.113], [2.211, 0.835, 19.532], [7.319, 4.737, 19.885], [5.548, 6.017, 19.543], [3.897, 8.268, 23.636], [9.124, 6.197, 19.535], [9.783, 0.941, 16.415], [0.306, 3.475, 18.313], [9.221, 10.226, 18.097], [1.734, 4.841, 17.774], [5.646, 7.118, 23.216], [5.513, 4.743, 17.92], [3.854, 4.847, 20.04], [3.819, 1.935, 19.384], [7.392, 0.57, 23.576], [3.899, 5.823, 23.588], [3.868, 7.247, 19.416], [1.985, 7.576, 17.584], [5.336, 6.661, 14.896], [3.896, 9.703, 22.099], [7.316, 2.141, 19.82], [0.474, 4.675, 20.032], [7.396, 5.823, 23.593], [5.859, 7.325, 17.667], [9.146, 8.589, 21.825], [7.431, 10.032, 19.91], [9.014, 1.034, 19.632], [5.646, 3.339, 21.822], [0.404, 5.824, 23.596], [2.142, 1.864, 23.208], [0.853, 1.974, 17.038], [5.574, 1.007, 19.468], [3.937, 8.768, 18.151], [7.333, 7.255, 19.709], [0.397, 9.705, 22.101], [0.391, 0.57, 23.576], [9.148, 7.122, 23.221], [7.445, 8.768, 18.234], [7.395, 4.457, 22.118], [0.464, 1.983, 19.707], [3.893, 3.012, 23.637], [0.4, 8.268, 23.635], [7.998, 1.52, 15.644], [2.354, 0.572, 14.819], [4.352, 3.302, 14.222], [0.461, 7.19, 19.678], [3.842, 7.663, 14.51], [1.048, 6.126, 15.93], [6.326, 2.457, 12.774], [5.964, 5.833, 16.458], [6.567, 0.641, 16.252], [7.312, 7.891, 13.208], [7.361, 9.489, 16.31], [5.782, 2.232, 10.653], [10.384, 1.399, 14.512], [0.319, 9.565, 16.266], [2.011, 8.129, 14.624], [3.928, 8.773, 16.01], [2.334, 10.075, 17.838], [2.088, 9.571, 15.79], [1.815, 3.263, 14.662], [8.877, 2.486, 12.855]]}, "run_times": ["melt and quench of 2 cells with the learned potential PET-MAD, 64 runs (164 atoms): 3,334 to 6,077 s each on 4 vCPUs (AMD EPYC).", "r²SCAN relaxation, 127 runs (164 atoms): 115 to 1,108 s each on 16 vCPUs (AMD EPYC, Intel Xeon).", "HSE06 single point, 4 runs (164 atoms): 477 to 693 s each on 16 vCPUs (AMD EPYC)."]}